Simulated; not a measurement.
{"formula": "Ca3Al2O6", "space_group": "I4/mmm", "property": "band gap under pressure", "method": {"name": "r²SCAN, from cells of slightly less and more volume with the shape and atoms relaxed, at 0 K", "program": "dft", "known_error": "In our tests of r²SCAN on nine mostly stiff crystals without moments, the gap's dE/d ln V was on average 1.0 eV from the measured one and its dE/dP 7 meV per GPa, though a soft crystal's error per GPa can be many times that."}, "notes": ["The remaining notes are on the crystal's structure and ground state.", "The gap in r²SCAN is typically 20 to 30% too narrow, by our tests."], "caution": "Some of these results are doubtful; see the notes after them.", "values": {"gap_slope_with_pressure_meV_per_GPa": 30.8, "gap_slope_with_log_volume_eV": -4.6, "least_direct_gap_slope_with_log_volume_eV": -0.38, "hydrostatic_bulk_modulus_GPa": 149}, "structure": {"cell": {"a": 3.655, "c": 18.892}, "sites": [["Ca", "2a", 0, 0, 0], ["Ca", "4e", 0, 0, 0.1829], ["Al", "4e", 0, 0, 0.3975], ["O", "4e", 0, 0, 0.3031], ["O", "8g", 0, 0.5, 0.0832]], "relaxed_in": "r²SCAN", "starting_structure": "a calculated one from the Open Quantum Materials Database"}, "ground_state": {"method": "r²SCAN", "program": "dft", "energy_above_hull_meV_per_atom": 42, "band_gap_eV": 3.21, "magnetic_order": "none"}, "notes_on_the_results": {"notes": ["With 2% less and more volume (steps of 0.02 in ln V), and the shape and atoms relaxed, the pressure changes by +3.12 and −2.86 GPa, which is a bulk modulus of 149 GPa. Each 1% of volume changes a by 0.31% and c by 0.39%.", "The r²SCAN gap changes by +91 meV when squeezed and by −93 meV when stretched, so dE/d ln V is −4.60 eV and dE/dP is 30.8 meV per GPa.", "The least direct gap changes by +7 meV when squeezed and by −8 meV when stretched, so its dE/d ln V is −0.38 eV and its dE/dP is 2.5 meV per GPa.", "A slope of under 1 eV in the volume is within the method's error, so even its sign is unsure."]}, "run_times": {"this_property": ["r²SCAN relaxation in a fixed cell, 5 runs (11 atoms, 288 k-points): from 13 s (2 steps) to 19 s (5 steps) on 4 vCPUs (AMD EPYC), summing to 79 s.", "r²SCAN single point with band energies, 3 runs (11 atoms): from 7 s (100 k-points, bands at 31 k-points) to 7 s (72 k-points, bands at 29 k-points) on 4 vCPUs (AMD EPYC), summing to 21 s.", "Together these used 6.7 vCPU-minutes."]}}